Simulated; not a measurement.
{"formula": "Ca3(BO3)P", "space_group": "P6_3/mmc", "property": "Seebeck coefficient against doping and temperature", "of": {"carriers": "holes"}, "method": {"name": "Boltzmann equation at a constant relaxation time, on r²SCAN's bands with spin–orbit coupling", "program": "The DFT code and BoltzTraP2 26.3.1", "known_error": "In our only tests with gaps over 1 eV in r²SCAN, on three oxides and TiCoSb, whose gaps reach 2.2 eV, it fell short of all 14 measured coefficients, typically by a third. Our checks add no k-points between the lines that a note describes, so a value can occasionally be off by several times what they show, above all where many bands cross near an edge, as in a supercell."}, "notes": ["Each mass is that of one parabolic band with as many holes and the same conductivity or Seebeck coefficient.", "While one sign of carrier conducts, the coefficient depends on how the relaxation time changes with energy, and not on its length. The second set of values has scattering in proportion to the density of states, which in doped crystals missed measurements by more, nearly always falling short, and sometimes had the wrong sign.", "Doping only moves the Fermi level in the static crystal's bands, which is crude at 10²¹ per cm³. Phonon drag and polarons are left out, and whether the crystal can be so doped or so heated isn't calculated.", "The remaining notes are on the crystal's structure and ground state.", "The gap in r²SCAN is typically 20 to 30% too narrow, by our tests."], "caution": "Some of these results are doubtful; see the notes after them.", "structure": {"cell": {"a": 5.052, "c": 11.87}, "sites": [["Ca", "2b", 0, 0, 0.25], ["Ca", "4f", "1/3", "2/3", 0.6029], ["B", "2c", "1/3", "2/3", 0.25], ["P", "2a", 0, 0, 0], ["O", "6h", 0.4895, 0.979, 0.25]], "relaxed_in": "r²SCAN", "starting_structure": "a calculated one, made by putting other elements into a structure from the Materials Project or the Crystallography Open Database and relaxing it with the learned potential PET-OMat"}, "values": {"net_doping_per_cm3": [1e+18, 1e+19, 1e+20, 1e+21], "seebeck_coefficient_microvolt_per_K": {"300 K": [758, 560, 361, 158], "600 K": [805, 606, 408, 208], "900 K": [837, 638, 440, 242]}, "seebeck_coefficient_with_scattering_by_density_of_states_microvolt_per_K": {"300 K": [768, 569, 370, 162], "600 K": [796, 597, 398, 195], "900 K": [823, 624, 426, 226]}, "seebeck_coefficient_by_axis_microvolt_per_K": {"a": {"300 K": [851, 653, 457, 281], "600 K": [953, 755, 556, 352], "900 K": [957, 758, 559, 355]}, "c": {"300 K": [756, 558, 359, 155], "600 K": [795, 596, 398, 196], "900 K": [821, 622, 424, 224]}}, "conductivity_over_relaxation_time_1e18_per_ohm_m_s": {"300 K": [0.017, 0.17, 1.7, 16], "600 K": [0.014, 0.14, 1.4, 14], "900 K": [0.012, 0.12, 1.2, 12]}, "conductivity_over_relaxation_time_by_axis_1e18_per_ohm_m_s": {"a": {"300 K": [0.00053, 0.0053, 0.054, 0.61], "600 K": [0.0013, 0.013, 0.14, 1.6], "900 K": [0.0022, 0.022, 0.22, 2.3]}, "c": {"300 K": [0.049, 0.49, 4.9, 47], "600 K": [0.04, 0.4, 4.0, 38], "900 K": [0.032, 0.32, 3.2, 30]}}, "fermi_level_below_the_valence_band_top_eV": {"300 K": [-0.18, -0.12, -0.06, 0.01], "600 K": [-0.4, -0.28, -0.16, -0.03], "900 K": [-0.63, -0.45, -0.27, -0.08]}, "conductivity_mass_in_electron_masses": {"300 K": [1.7, 1.7, 1.7, 1.7], "600 K": [2.0, 2.0, 2.0, 2.1], "900 K": [2.3, 2.3, 2.3, 2.4]}, "seebeck_mass_in_electron_masses": {"300 K": [7.8, 7.8, 7.7, 6.6], "600 K": [5.6, 5.6, 5.5, 5.2], "900 K": [4.8, 4.8, 4.7, 4.5]}, "highest_power_factor_over_relaxation_time_1e10_W_per_m_K2_s": {"300 K": 41, "600 K": 59, "900 K": 67}, "doping_at_that_power_factor_per_cm3": {"300 K": 8e+20, "600 K": 1e+21, "900 K": 1e+21}, "seebeck_coefficient_at_that_power_factor_microvolt_per_K": {"300 K": 182, "600 K": 208, "900 K": 242}, "gap_of_these_bands_eV": 2.98}, "ground_state": {"method": "r²SCAN", "program": "dft", "energy_above_hull_meV_per_atom": 0, "magnetic_order": "none"}, "notes_on_the_results": {"notes": ["The bands have a gap of 2.98 eV, against a gap of 2.98 eV without spin–orbit coupling.", "Within 0.3 eV of their top, the valence bands have maxima at M (one valley), at Γ (one valley, 0.04 eV lower), at Γ (one valley, 0.07 eV lower), at A (one valley, shared by 2 bands, 0.14 eV lower) and further off at other points. Valleys with a barrier of under 15 meV between them count as one. Where two bands cross, the interpolation can make the crossing look like a valley.", "The sums count the calculated bands' states within 1.2 eV of the band edges, with BoltzTraP2's limit on the Fermi function's argument (fd._FD_XMAX) set to 60. For the second set, our script finds the mean squared velocity at each energy in bins of 0.005 meV, on up to eight randomly shifted k-meshes.", "BoltzTraP2 interpolated the bands from 279 k-points that symmetry leaves distinct, and misses further points near the edges by about 1 meV. The crystal's lattice planes lie up to 11.9 Å apart, so each k-point near a band edge was put on a line of 16 across the zone, at right angles to those planes. As a check, the sums were repeated with lines of half as many, and with a Fourier series that is smoother from one line to the next, each time with other random shifts. That changes the given tables of Seebeck coefficients and conductivities by 2% or less, with a coefficient's size taken as at least 86 μV/K and at most 500.", "The values without an axis are for grains of all orientations side by side. It can conduct under 5% as well in the plane of a and b as it does at best, so the coefficient there is of little use.", "The highest power factor is sought among the dopings of 10¹⁷ to 10²¹ per cm³ that give the coefficient the carriers' own sign, and leave the Fermi level within 0.5 eV of the gap. At 600 and 900 K it is still rising at one of those limits."]}, "run_times": {"this_property": ["r²SCAN+SOC single point with band energies, 3 runs (16 atoms, 50 k-points): from 9 s (bands at 30 k-points) to 62 s (bands at 127 k-points) on 16 vCPUs, summing to 81 s.", "r²SCAN+SOC single point with band energies (16 atoms, 50 k-points, bands at 157 k-points): 11 min on 16 vCPUs (Intel Xeon).", "BoltzTraP2, band interpolation and Boltzmann transport, 3 runs (16 atoms, 12 bands): from 27 s (279 irreducible k-points) to 34 s (163 irreducible k-points) on 4 vCPUs (AMD EPYC), summing to 90 s.", "BoltzTraP2, band interpolation and search for valleys (16 atoms, 12 bands, 128 irreducible k-points): 3 s on 4 vCPUs (AMD EPYC).", "Together these used 3.3 vCPU-hours."]}}